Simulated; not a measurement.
{"formula": "NaBr", "space_group": "Fm-3m", "property": "the electronic and static permittivities, Born charges and optical vibrations at Γ", "method": {"name": "the dielectric response, starting from the crystal as relaxed in RPBE", "program": "our DFT code", "run_in": "RPBE", "as_run": ["Our DFT code calculated the response to a field and the vibrations at Γ by perturbation theory in RPBE, for the relaxed crystal."], "by_quantity": ["birefringence: RPBE, of the electrons alone, at long wavelengths; in size", "refractive index: RPBE, of the electrons alone, at long wavelengths"], "in_general": "Perturbation theory gives the electronic permittivity and, except in most magnets, the Born charges. Where it can't take the ground state's functional, another stands in. Harmonic vibrations give the ions' part. Against measurements, r²SCAN's electronic permittivity was typically 5% off (HSE06's 2%), at worst 31% high or 66% low, and the top frequency 3%. Across 120 crystals, r²SCAN's static permittivity was typically 4% off below 20, and 21% above. Our DFT code gives the electrons' response and force constants. A repeat uses VASP. Our own scripts take slopes where runs give only forces or Berry phases, impose symmetry and sum rules, find the modes, and apply Gonze and Lee's formulas."}, "notes": ["Our DFT code calculated the response to a field and the vibrations at Γ by perturbation theory in RPBE, for the relaxed crystal."], "structure": {"cell": {"a": 6.192}, "sites": [["Na", "4a", 0, 0, 0], ["Br", "4b", 0.5, 0.5, 0.5]], "relaxed_in": "RPBE", "starting_structure": "a measured one from the Crystallography Open Database"}, "values": {"electronic_permittivity": 2.68, "static_permittivity": 8.5, "refractive_index": 1.637, "birefringence": 0, "lowest_optical_vibration_at_Γ_in_cm⁻¹": 104, "highest_vibration_at_Γ_without_the_longitudinal_shift_in_cm⁻¹": 104, "highest_vibration_at_Γ_with_the_longitudinal_shift_in_cm⁻¹": 185}, "notes_on_the_results": {"notes": ["Electronic permittivity ε∞, with the ions held: 2.68. Well below the gap and above the vibrations, the mean gives a refractive index of 1.637.", "Born charges in e, as means over directions: Na +1.16, Br −1.16.", "Static permittivity, with the ions free and the cell held: 8.54. The ions' part comes from the vibration at 104 cm⁻¹, whose kinetic energy is 78% Na and 22% Br.", "Optical vibrations at Γ, without the longitudinal shift, in cm⁻¹: 104* (×3). Those marked * are infrared-active. With the field that a long polar wave brings, the highest frequency in any direction is 185 cm⁻¹."]}, "run_times": {"this_calculation": ["Our DFT code, RPBE DFPT Γ-point phonons, permittivity and Born charges with their ground state (2 atoms, 6×6×6 k-mesh, 6×6×6 k-mesh for the field's response in a reduced basis): 9 s on 4 vCPUs (Intel Xeon)."]}}